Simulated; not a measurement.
{"formula": "MnPdGe", "space_group": "Pnma", "property": "relaxed structure and formation energy", "method": {"name": "r²SCAN", "program": "dft", "known_error": "On magnetic metals in our tests, it missed measured formation enthalpies by 0.08 eV per atom and volumes by 2% on average. Its competing phases and elements may have used any of our builds. Put on one zero, their energies agreed within 0.13 meV per atom in nine of ten, but about one magnetic run in fifty ended in another state."}, "notes": ["A learned potential took the relaxation's first steps, and DFT finished it. No distortion of lower symmetry was looked for, except any that an order of spins or orbitals brings, so the crystal may be unstable against one.", "The hull is built from a list of measured and predicted phases of these elements, in the same method. Most of those were relaxed by a learned potential and then loosely by DFT, which in a few left the potential's cell as it was.", "In our tests the cohesive energies of 22 transition metals missed by 0.4 eV per atom on average, and a compound carries its elements' errors in proportion.", "The states at the Fermi level are averaged over about 0.1 eV.", "r²SCAN can give a metal moments that are too large, or that the real one lacks, and can choose the wrong order.", "r²SCAN's large moments on Mn made several metals' volumes over 5% too large in our tests."], "caution": "Some of these results are doubtful; see the notes after them.", "values": {"formation_energy_eV_per_atom": -0.382, "energy_above_hull_meV_per_atom": 21, "cohesive_energy_eV_per_atom": 4.12, "band_gap_eV": 0.0, "states_at_fermi_level_per_eV_per_atom": 0.46, "unenhanced_sommerfeld_coefficient_mJ_per_K2_per_mol_of_atoms": 1.09, "density_g_per_cm3": 8.38, "volume_Å3_per_atom": 15.46, "magnetic_order": "antiferromagnetic", "kind_of_order_is_decided_in_this_method": false, "net_moment_μB_per_formula_unit": 0.0, "dimensions_of_bonding": 3, "is_polar": false, "nearest_neighbours_Å": {"Pd–Ge": 2.46, "Mn–Ge": 2.67}, "neighbours": {"Mn": "5 Ge (1 at 2.67, 2 at 2.69 and 2 at 2.80 Å), 6 Pd at 2.90 to 3.01 Å and 2 Mn at 3.28 Å", "Pd": "4 Ge (1 at 2.46, 2 at 2.49 and 1 at 2.56 Å), 6 Mn at 2.90 to 3.01 Å and 2 Pd at 2.91 Å [distorted cuboctahedron]", "Ge": "4 Pd (1 at 2.46, 2 at 2.49 and 1 at 2.56 Å) and 5 Mn (1 at 2.67, 2 at 2.69 and 2 at 2.80 Å)"}, "shortest_distances_of_other_pairs_Å": {"Ge–Ge": 3.65}, "lowest_mixture_of_other_formulas": [{"formula": "MnPd3Ge2", "space_group": "Pnma", "share_of_atoms": 0.625, "formation_energy_eV_per_atom": -0.468, "structure_is_from": "the Materials Project"}, {"formula": "Mn5Ge3", "space_group": "P6_3/mcm", "share_of_atoms": 0.333, "formation_energy_eV_per_atom": -0.193, "structure_is_from": "the Materials Project"}, {"formula": "MnPd", "space_group": "P4/mmm", "share_of_atoms": 0.042, "formation_energy_eV_per_atom": -0.544, "structure_is_from": "the Materials Project"}], "energy_above_that_mixture_meV_per_atom": -2}, "measured": ["Measured on MnGePd (P-62m): net moment 1.17 μB/atom (at 6 K).", "Measured on MnGePd (P-62m): saturation moment per atom 1.167 μB (powder, 6 K, saturation magnetization).", "Measured on MnGePd (P-62m): volume 15.17 Å³/atom (diffraction)."], "structure": {"cell": {"a": 6.212, "b": 3.936, "c": 7.589}, "sites": [["Mn", "4c", 0.0356, 0.25, 0.1814], ["Pd", "4c", 0.155, 0.25, 0.5616], ["Ge", "4c", 0.2498, 0.25, 0.8768]], "relaxed_in": "r²SCAN", "before_relaxation": {"source": "a calculated one from the Open Quantum Materials Database", "space_group": "Pnma", "cell": {"a": 6.201, "b": 3.832, "c": 7.625}, "sites": [["Mn", "4c", 0.0387, 0.25, 0.1783], ["Pd", "4c", 0.1497, 0.25, 0.5639], ["Ge", "4c", 0.238, 0.25, 0.8756]]}}, "notes_on_the_results": {"notes": ["The formation energy is relative to antiferromagnetic δ-Mn (lower in r²SCAN than its usual form), fcc Pd (ferromagnetic in r²SCAN, unlike the real metal; the moments lower that metal by about 10 meV per Pd atom) and diamond Ge.", "The crystal lies 21 meV per atom above another structure of this formula, a measured one (COD 1535991) in space group P-62m. That structure has a formation energy of −0.402 eV per atom and 15.4 Å³ per atom, and is listed with 9 atoms in its primitive cell. On its own mesh of k-points, that structure's gap is zero in r²SCAN.", "The relaxed crystal is itself among the listed phases, one built by analogy with a form of MnNiGe.", "The magnetic order is undecided, since the lowest states are too close to rank with confidence.", "In its magnetic order, a distortion shifts atoms by up to 0.02 Å, which is averaged out in the structure that is given."]}, "run_times": {"relaxation_and_ground_state": ["The learned potential PET-OMat, first guess at the structure, which DFT may not use (12 atoms): 6 s on 4 vCPUs (AMD EPYC).", "r²SCAN single point (12 atoms, 48 k-points, spin-polarised): 18 s on 4 vCPUs (Intel Xeon).", "r²SCAN single point, 19 runs (spin-polarised): from 10 s (12 atoms, 240 k-points, light settings) to 1.8 min (48 atoms, 64 k-points, light settings) on 16 vCPUs, summing to 11 min.", "r²SCAN relaxation, 3 runs (spin-polarised): from 22 s (12 atoms, 200 k-points, 6 steps) to 67 s (24 atoms, 112 k-points, 5 steps) on 16 vCPUs (Intel Xeon), summing to 1.9 min.", "r²SCAN single point with band energies (24 atoms, 240 k-points, bands at 120 k-points, spin-polarised): 1.7 min on 16 vCPUs (AMD EPYC).", "Together these used 3.8 vCPU-hours."]}}